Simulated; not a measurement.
{"formula": "RhAl5", "space_group": "Pmma", "property": "plasma frequency and Fermi velocity", "method": {"name": "r²SCAN", "program": "The DFT code and BoltzTraP2 26.3.1", "known_error": "In our tests on 28 metals, its plasma frequencies missed the measured ones by 13% in the median and were mostly too high, most of all in the magnets Fe and FeSn, at 1.7 and 2.6 times the measured."}, "notes": ["BoltzTraP2 interpolated the bands from 450 irreducible k-points. The sums over the Fermi surface are at 300 K, without spin–orbit coupling. The plasma frequency is Drude's, unscreened. All electrons are taken to have one mean free path λ, which isn't calculated. Correlations that make electrons heavier are left out."], "caution": "The crystal's structure or ground state is in some doubt; see the notes after the results.", "values": {"plasma_frequency_eV": 5.71, "rms_fermi_velocity_1e5_m_per_s": 9.59, "resistivity_times_mean_free_path_1e-16_ohm_m2": 15.1, "lowest_plasma_frequency_eV": 4.71, "highest_plasma_frequency_eV": 6.64, "resistivity_times_mean_free_path_along_best_axis_1e-16_ohm_m2": 11.6, "resistivity_times_mean_free_path_along_worst_axis_1e-16_ohm_m2": 23.4}, "structure": {"cell": {"a": 7.922, "b": 3.874, "c": 6.419}, "sites": [["Rh", "2e", 0.25, 0, 0.2187], ["Al", "2a", 0, 0, 0], ["Al", "2e", 0.25, 0, 0.6028], ["Al", "2f", 0.25, 0.5, 0.9306], ["Al", "4j", 0.0537, 0.5, 0.3085]], "relaxed_in": "r²SCAN", "starting_structure": "a calculated one from the Alexandria database"}, "ground_state": {"method": "r²SCAN", "program": "dft", "energy_above_hull_meV_per_atom": 79, "magnetic_order": "none"}, "notes_on_the_results": {"notes": ["The plasma frequency is 6.64 eV along b, 5.61 along c and 4.71 along a, with a root mean square of 5.71. On their own k-mesh, these sums have 0.22 states per eV and atom at the Fermi level.", "The resistivity times λ is 11.6 × 10⁻¹⁶ Ω m² along b, 14.5 along c and 23.4 along a, with a harmonic mean of 15.1.", "The remaining notes are on the crystal's structure and ground state.", "Another structure of this formula, one from Alexandria in space group I4/mcm, lies 66 meV per atom below the crystal."]}, "run_times": {"this_property": ["r²SCAN single point with band energies, 5 runs (12 atoms, 240 k-points): from 6 s (bands at 75 k-points) to 11 s (bands at 450 k-points) on 16 vCPUs, summing to 41 s.", "BoltzTraP2, band interpolation and Boltzmann transport, 3 runs (12 atoms, 7 bands): from 12 s (75 irreducible k-points) to 16 s (450 irreducible k-points) on 4 vCPUs (Intel Xeon), summing to 41 s.", "Together these used 14 vCPU-minutes."]}}